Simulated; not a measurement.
{"formula": "KLaFeAmO6", "space_group": "F-43m", "property": "effective masses", "method": {"name": "r²SCAN+U without spin–orbit coupling or phonons, as the bare bands' conductivity masses, averaged over each edge's carriers at 300 K", "program": "The DFT code and BoltzTraP2 26.3.1", "known_error": "We have no test on magnets or on f bands, whose masses depend strongly on the functional and the U."}, "notes": ["The distance to the next band is the least at one k-point, among the states within 0.1 eV of the edge.", "A density-of-states mass is that of one band with both spins which would hold as many carriers.", "The moments are held in their order, which a real crystal may have lost at 300 K. Another order, even of nearly the same energy, can halve or double a heavy mass.", "These masses can depend strongly on the U, and with the same U two codes differed by a quarter in one of our tests. Real carriers in such a crystal may hop as small polarons, which are left out.", "In reality an actinide's 5f bands are much changed by spin–orbit coupling and by correlation, which are left out, so the figures for any edge that is made of them are only a rough guide.", "The remaining notes are on the crystal's structure and ground state.", "Nearly all the compounds of Am from which the hull is built are copies of like elements' compounds, so a missing competing phase is likelier than usual.", "A partly filled 5f shell has several states in r²SCAN, and a calculation can end in one that is up to 0.1 eV per atom above the lowest, with another gap and another ranking of the magnetic orders. In our tests against measurement, r²SCAN bound trivalent americium too weakly, by about 0.8 eV for each Am atom, and tetravalent by 0.4. So it can make americium divalent where it really isn't.", "The ground state's moments on americium are the spins alone, without the orbital moments that spin–orbit coupling brings. In trivalent americium, the usual kind, the orbital moment cancels the spin, so americium may really have no moment.", "r²SCAN puts the filled 5f levels of americium too high and the empty ones too low, so the real gap may be much wider than r²SCAN's, as it was by 1.5 to 2 eV in our tests of three dioxides.", "r²SCAN+U can choose the wrong magnetic order, or give one to a crystal that really has none."], "caution": "Some of these results are doubtful; see the notes after them.", "values": {"electron_mass_mₑ": 1.5, "electron_density_of_states_mass_mₑ": 2.5, "effective_density_of_conduction_states_at_300_K_per_cm3": 9.9e+19, "conduction_bottom_at": "L", "distance_to_the_next_conduction_band_of_its_spin_eV": 0.9, "distance_to_the_conduction_bottom_of_the_other_spin_eV": 1.01, "hole_mass_mₑ": 2.4, "hole_density_of_states_mass_mₑ": 3.7, "effective_density_of_valence_states_at_300_K_per_cm3": 1.8e+20, "valence_top_at": "L", "distance_to_the_next_valence_band_of_its_spin_eV": 0.17, "distance_to_the_valence_top_of_the_other_spin_eV": 0.93}, "structure": {"cell": {"a": 8.144}, "sites": [["K", "4a", 0, 0, 0], ["La", "4b", 0.5, 0.5, 0.5], ["Fe", "4c", 0.25, 0.25, 0.25], ["Am", "4d", 0.75, 0.75, 0.75], ["O", "24g", 0.0081, 0.25, 0.25]], "relaxed_in": "r²SCAN+U (U = 2.5 eV on Fe)", "starting_structure": "a guess, made by putting other elements into another crystal's structure, with its cell estimated from like compounds, by learned potentials and a fit to DFT's volumes"}, "ground_state": {"method": "r²SCAN+U", "program": "dft", "energy_above_hull_meV_per_atom": 127, "magnetic_order": "ferromagnetic"}, "notes_on_the_results": {"notes": ["The gap of these bands, 0.96 eV, is well under HSE06's, 2.42, so their edges may be other states than the real ones, or have other shapes."]}, "run_times": {"this_property": ["r²SCAN+U single point with band energies (10 atoms, 7×7×7 k-mesh, bands at 20 k-points, spin-polarised): 34 s on 4 vCPUs (Intel Xeon).", "r²SCAN+U single point with band energies, 4 runs (10 atoms, 7×7×7 k-mesh, spin-polarised): from 15 s (bands at 216 k-points) to 35 s (bands at 111 k-points) on 16 vCPUs, summing to 88 s.", "BoltzTraP2, band interpolation and Boltzmann transport (10 atoms, 5 bands, 319 irreducible k-points): 6 s on 4 vCPUs (AMD EPYC).", "Together these used 26 vCPU-minutes."]}}